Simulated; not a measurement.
{"formula": "Ti6In2N", "space_group": "P4/mmm", "property": "surface energy and work function", "of": {"face": "(0 0 1)", "terminations": ["2 Ti, with TiIn at 2.14 Å beneath it as cut", "TiIn, with Ti2N at 2.14 Å beneath it as cut"]}, "method": {"name": "r²SCAN on a slab", "program": "dft", "known_error": "In our r²SCAN tests on four faces of Fe and Ni, work functions were 0.25 to 1.0 eV too low, and Fe's mean surface energy matched measurement; other magnets' are untested."}, "notes": ["The surface stress is rough: in our test on one face of a metal, it went from 0.8 to 1.9 N/m with the mesh and the thickness.", "The moments are sizes, for each element's outermost atoms, however deep those lie. Each is within a sphere whose radius is about 0.4 of its atom's shortest bond, so a change in that bond at the face changes the value by that alone.", "The cut breaks 23.2 Ti–In (2.97 Å) and 23.2 Ti–Ti (2.99 Å) bonds per nm², for the two new faces together.", "The slab's two sides differ, so its energy and stress are their means, and any pair of numbers is in the order of the terminations.", "The slab is bare and stoichiometric. A learned potential (PET-OMat) chose its cut and starting positions, from which r²SCAN relaxed it, with its middle held. A reconstruction may have been missed, and no other thickness was tried.", "The remaining notes are on the crystal's structure and ground state.", "r²SCAN can give a metal moments that are too large, or that the real one lacks, and can choose the wrong order."], "caution": "Some of these results are doubtful; see the notes after them.", "structure": {"cell": {"a": 4.149, "c": 8.557}, "sites": [["Ti", "2e", 0, 0.5, 0.5], ["Ti", "2f", 0, 0.5, 0], ["Ti", "2g", 0, 0, 0.2482], ["In", "2h", 0.5, 0.5, 0.2515], ["N", "1a", 0, 0, 0]], "relaxed_in": "r²SCAN", "starting_structure": "a calculated one, made by putting other elements into a structure from the Materials Project or the Crystallography Open Database and relaxing it with the learned potential PET-OMat", "slab": {"atoms": 18, "thickness_A": 17.1, "surface_cell": {"a": 4.15, "b": 4.15, "gamma": 90.0}}}, "values": {"mean_surface_energy_J_per_m2": 1.68, "work_function_eV": [4.0, 4.19], "mean_tensile_surface_stress_averaged_over_directions_N_per_m": 1.8, "outer_atoms_move_out_from_slab_middle_A": [{"Ti": -0.1}, {"In": 0.04, "Ti": -0.09}], "moment_within_spheres_of_topmost_atoms_μB": [{"Ti": 0.88}, {"Ti": 0.29}], "their_moment_within_spheres_in_the_crystal_μB": [{"Ti": 1.07}, {"Ti": 0.43}]}, "ground_state": {"method": "r²SCAN", "program": "dft", "energy_above_hull_meV_per_atom": 34, "magnetic_order": "ferromagnetic", "kind_of_order_is_decided_in_this_method": false}, "notes_on_the_results": {"notes": ["The slab was started in the crystal's magnetic order, and no other was tried, but the spins of some Ti atoms near a face turned over.", "The remaining notes are on the crystal's structure and ground state.", "The crystal lies 34 meV per atom above another structure of this formula, one built by analogy with a form of Ti₆In₂O, in space group P-3m1.", "The magnetic order is undecided, since the lowest states are too close to rank with confidence."]}, "run_times": {"this_property": ["The learned potential PET-OMat, first guess at the structure, which DFT may not use (9 atoms): 9 s on 4 vCPUs (AMD EPYC).", "The learned potential PET-OMat, screening and relaxations of candidate slabs, 3 runs (at most 96 atoms): from 28 s (1 face) to 2.5 min (12 faces) on 16 vCPUs (AMD EPYC), summing to 3.8 min.", "r²SCAN relaxation in a fixed cell, 5 runs (spin-polarised, cell with vacuum): from 42 s (18 atoms, 81 k-points, 5 steps) to 7.0 min (54 atoms, 20 k-points, 6 steps) on 16 vCPUs (AMD EPYC), summing to 14 min.", "r²SCAN single point, 9 runs (spin-polarised): from 23 s (9 atoms, 1,568 k-points) to 8.6 min (54 atoms, 42 k-points, cell with vacuum) on 16 vCPUs (AMD EPYC), summing to 21 min.", "Together these used 10 vCPU-hours.", "These runs were for 5 cuts of its faces together."]}}